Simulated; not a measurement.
{"formula": "LiYb2Fe2N3", "space_group": "C2/c", "property": "magnetic ground state among collinear orders", "method": {"name": "r²SCAN", "program": "dft", "known_error": "On metals of V to Ni other than oxides and halides in our tests, it told rightly whether a magnet has a net moment or is an antiferromagnet in 82 of 96, made strong magnets' net moments 14% too large on average, and gave moments to 13 of 22 that have no magnetic order. Its competing phases and elements may have used any of our builds. Put on one zero, their energies agreed within 0.13 meV per atom in nine of ten, but about one magnetic run in fifty ended in another state."}, "notes": ["The moments are spins alone, and a site's is that within a sphere whose radius is about 0.4 of its atom's shortest bond.", "The values with spin–orbit coupling rest on a further run, with no atom moved and the spins started along c. All the others leave it out.", "r²SCAN binds trivalent Yb too weakly, by about 0.6 eV for each Yb atom beyond its usual error, and divalent YbCl₂ by 0.4, in our tests against measurement.", "Plain r²SCAN's moments in the antiferromagnetic metals that we tested were about right where the measured ones are large, but 1 to 2 μB too high where those are about 2 μB or less. Plain r²SCAN also gives moments, small or large, to many metals that have no magnetic order."], "caution": "Some of these results are doubtful; see the notes after them.", "values": {"magnetic_order": "antiferromagnetic", "kind_of_order_is_decided_in_this_method": true, "net_moment_μB_per_formula_unit": 0.0, "site_moments_μB": {"Yb": [0.04, -0.04], "Fe": [2.23, -2.23]}, "with_spin_orbit": {"sizes_of_spin_moments_μB": {"Fe": 2.22}}, "without_it_on_the_same_k_points": {"sizes_of_spin_moments_μB": {"Fe": 2.23}}, "list_of_orders": [{"order": "the ground state's order (spins opposed in all of the Fe–Fe pairs at 2.35 Å, all at 2.44 Å, none at 4.34 Å and all at 4.74 Å)", "energy_meV_per_magnetic_atom": -239}, {"order": "spins opposed in all of the Fe–Fe pairs at 2.35 Å, all at 2.44 Å, all at 4.34 Å and half at 4.74 Å", "energy_meV_per_magnetic_atom": -237}, {"order": "spins opposed in all of the Fe–Fe pairs at 2.35 Å, all at 2.44 Å, none at 4.34 Å and none at 4.74 Å", "energy_meV_per_magnetic_atom": -236}, {"order": "spins opposed in all of the Fe–Fe pairs at 2.35 Å, none at 2.44 Å, none at 4.34 Å and half at 4.74 Å (0.2 μB on Yb)", "energy_meV_per_magnetic_atom": -155}, {"order": "parallel spins (0.3 μB on Yb and 1.6 μB on Fe)", "energy_meV_per_magnetic_atom": 0}]}, "structure": {"cell": {"a": 6.191, "b": 10.727, "c": 6.204, "beta": 94.3}, "sites": [["Li", "4e", 0, 0.1858, 0.25], ["Yb", "8f", 0.2422, 0.0651, 0.9055], ["Fe", "8f", 0.1242, 0.2985, 0.606], ["N", "4e", 0, 0.5701, 0.25], ["N", "8f", 0.1369, 0.1284, 0.5333]], "relaxed_in": "r²SCAN", "starting_structure": "a guess, made by putting other elements into another crystal's structure, and relaxing or resizing it with learned potentials"}, "ground_state": {"method": "r²SCAN", "program": "dft", "energy_above_hull_meV_per_atom": 84}, "notes_on_the_results": {"notes": ["By their coarse meshes of k-points, the list's energies can be several meV off.", "Spins are opposed in all of the Fe–Fe pairs at 2.35 Å and in all at 2.44 Å. The spins form alternating (1 1 −1) layers, 1.9 to 2.2 Å apart.", "This is the lowest state found from 76 collinear starts. The list's distances and energies, per Fe, are from rougher runs with fewer k-points, on one structure close to the final one. With the two compared states relaxed and with the full k-points, this state lies 210 meV per Fe below parallel spins. The list leaves out further states, from −154 up.", "r²SCAN puts ytterbium's filled 4f states too high, which often closes a gap. In that functional the crystal's electrons nearly fill whole bands, so the real one may well be a semiconductor.", "Spin–orbit coupling takes the ground state's density of states at the Fermi level from 0.20 to 1.21 per eV per atom. So large a change may come from a sharp peak, and is then unreliable."]}}